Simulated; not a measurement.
{"material": "amorphous Ge₁₉Se₄₉S₃₂", "nominal_atomic_percent": {"Ge": 19.0, "S": 32.0, "Se": 49.0}, "how_its_cells_were_made": "A learned potential (a NEP) cooled 6 melts of about 100 atoms (starting temperature 1200 K) at 0.7 K/ps, under 0.3 GPa, and another, PET-MAD, annealed them. VASP, in r²SCAN+rVV10 without spin, then relaxed each glass's atoms and volume at 0 K. The melts were cooled under a load, which was chosen to bring six trial glasses near their measured densities. So fast a quench leaves more disorder than a real glass has, and the composition may really crystallise or unmix.", "cell": "Number 4 of 6. One cell's values scatter about the glass's.", "atoms_in_the_cell": {"Ge": 19, "S": 32, "Se": 49}, "structure": {"method": "A learned potential's quench, last relaxed in r²SCAN+rVV10 by our DFT code.", "cubic_cell_side_angstrom": 14.39, "positions_angstrom": {"Ge": [[13.13, 9.76, 11.8], [5.84, 4.49, 0.71], [4.08, 3.32, 3.89], [5.58, 8.25, 0.24], [14.32, 1.0, 7.89], [8.97, 5.61, 7.33], [10.84, 8.11, 9.91], [14.23, 12.63, 10.06], [5.65, 2.24, 12.41], [11.7, 3.82, 13.38], [4.98, 11.89, 14.26], [0.6, 3.82, 12.27], [5.3, 9.56, 11.7], [1.02, 11.96, 13.39], [13.62, 9.56, 8.38], [8.82, 2.88, 13.68], [9.27, 10.56, 3.37], [6.67, 3.53, 6.1], [2.71, 2.31, 10.06]], "S": [[3.52, 7.62, 14.09], [5.38, 14.18, 7.1], [2.87, 0.02, 3.3], [12.91, 3.54, 11.52], [12.5, 11.83, 11.22], [9.74, 4.76, 12.82], [8.04, 5.14, 5.36], [13.33, 0.25, 9.75], [1.81, 5.35, 11.18], [5.49, 4.45, 12.9], [6.12, 2.43, 4.25], [13.94, 13.61, 13.78], [6.77, 8.3, 12.75], [5.44, 11.77, 12.1], [1.76, 1.91, 12.04], [1.9, 9.19, 4.45], [7.77, 1.62, 12.18], [1.99, 4.35, 9.39], [5.94, 10.3, 1.16], [9.29, 9.57, 1.35], [11.29, 8.54, 12.08], [12.79, 1.32, 4.86], [9.2, 14.11, 3.16], [12.87, 5.14, 0.39], [6.61, 9.99, 5.57], [5.71, 9.54, 9.53], [11.3, 11.18, 4.0], [10.49, 13.96, 6.4], [12.45, 0.67, 3.0], [9.69, 13.61, 8.2], [13.7, 1.72, 1.67], [4.25, 12.77, 6.02]], "Se": [[0.07, 4.26, 4.1], [4.35, 0.85, 13.87], [0.54, 9.23, 2.77], [0.35, 11.61, 7.96], [12.25, 11.52, 1.98], [8.66, 9.27, 5.28], [11.02, 8.21, 1.38], [9.02, 0.75, 5.09], [14.21, 8.07, 6.65], [3.73, 10.31, 8.85], [0.58, 4.4, 0.15], [0.04, 11.61, 2.68], [3.9, 5.29, 5.18], [6.24, 13.11, 8.78], [11.26, 9.86, 8.36], [0.81, 0.35, 0.9], [14.33, 9.84, 13.81], [3.73, 3.85, 1.62], [3.09, 8.98, 12.38], [8.5, 4.0, 9.03], [11.0, 5.58, 3.95], [3.82, 9.62, 3.24], [5.06, 2.12, 10.11], [8.51, 7.69, 10.15], [10.83, 1.78, 14.23], [2.72, 12.01, 0.67], [4.72, 4.35, 7.17], [10.2, 6.05, 1.78], [3.49, 8.75, 7.12], [1.9, 12.37, 11.24], [1.78, 7.27, 7.67], [14.02, 14.09, 5.91], [7.77, 12.42, 3.06], [2.44, 1.74, 4.61], [4.73, 13.37, 3.97], [11.9, 6.07, 9.28], [5.51, 8.46, 4.29], [0.56, 4.23, 6.41], [8.18, 11.96, 8.1], [0.21, 8.68, 10.33], [13.25, 3.1, 7.59], [13.27, 6.24, 3.81], [11.27, 6.15, 7.0], [6.57, 6.6, 1.6], [5.97, 13.94, 0.62], [2.28, 0.89, 8.22], [7.93, 2.21, 7.61], [7.77, 7.54, 7.93], [7.64, 3.06, 1.34]]}}, "density": {"method": "The volume that VASP's r²SCAN+rVV10 gave after the learned potential's quench.", "known_error": "It was about 4% under the measured density in 32 chalcogenide glasses and films.", "g_per_cm3": 3.5}, "thermal_conductivity": {"method": "Calculated by the harmonic theory of Allen and Feldman, in r²SCAN+rVV10 without spin, by our plane-wave PAW DFT code. That relaxed the cell's atoms again at its volume, to 0.003 eV/Å, and found its force constants by perturbation theory, at 300 eV and Γ. They were interpolated to 4×4×4 wavevectors, with the long-ranged forces of the Born charges. A mode's diffusivity sums its couplings to the others by the heat flux, and we gave that sum's delta function a Gaussian's standard deviation of 0.46 meV, which is four spacings of the lower half of the modes. The modes have Bose–Einstein statistics, and the structure is frozen at every temperature. Anharmonicity, the long free paths of sound waves, any electrons' heat and a film's interfaces are left out.", "known_error": "It usually reads low, and it failed its check on changes. For about 35 chalcogenide glasses and films at room temperature, it gave a median of about 0.75 of the measured value, and 0.6 to 1.15 for eight in ten. Most bulk selenides read about 0.7, as did Ge₂Sb₂Te₅, the best-measured film, while one laboratory's films and two Te-rich glasses mostly read high. It followed the changes among bulk Ge–Ga–Se glasses, but among like tellurides it did worse than assuming none. Other temperatures are unchecked, and many such glasses soften or crystallise below 600 K.", "at_300_k_w_per_m_k": 0.14, "along_x_y_and_z_at_300_k_w_per_m_k": [0.151, 0.125, 0.145], "by_temperature_w_per_m_k": {"100 K": 0.125, "150 K": 0.133, "200 K": 0.137, "250 K": 0.139, "300 K": 0.14, "400 K": 0.142, "500 K": 0.142, "600 K": 0.143}}, "dielectric_response": {"method": "Perturbation theory in r²SCAN+rVV10 by our DFT code, on one shifted k-point, with the ions' part from the harmonic modes at Γ. One soft mode can dominate that part in a cell.", "known_error": "These weren't checked against measurements, and defect levels in a quenched cell's gap can inflate them. In 99 chalcogenide cells the electronic constant was a median 6% above that of a method in VASP, and the static one 9%.", "electronic_dielectric_constant": 5.64, "static_dielectric_constant": 6.92, "mean_born_charges_e": {"Ge": 2.47, "S": -0.85, "Se": -0.4}}, "run_times": ["r²SCAN+rVV10 relaxation, perturbation theory with a field and Allen–Feldman sums in our DFT code (100 atoms): 842 s on 16 vCPUs (AMD EPYC)."]}